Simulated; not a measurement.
{"formula": "CaNp(PO4)2", "space_group": "C2", "property": "effective masses", "method": {"name": "r²SCAN without spin–orbit coupling or phonons, as the bare bands' conductivity masses, averaged over each edge's carriers at 300 K", "program": "The DFT code and BoltzTraP2 26.3.1"}, "notes": ["A carrier's mass is the harmonic mean over directions.", "The distance to the next band is the least at one k-point, among the states within 0.1 eV of the edge.", "The masses are averaged over magnetic domains.", "A density-of-states mass is that of one band with both spins which would hold as many carriers.", "The moments are held in their order, which a real crystal may have lost at 300 K. Another order, even of nearly the same energy, can halve or double a heavy mass.", "Values are capped at 50 mₑ. A heavier mass is only rough, and the interpolation's noise can make it far too light.", "In reality an actinide's 5f bands are much changed by spin–orbit coupling and by correlation, which are left out, so the figures for any edge that is made of them are only a rough guide.", "Coordinates of k are in the reciprocal axes of the conventional cell.", "The remaining notes are on the crystal's structure and ground state.", "A partly filled 5f shell has several states in r²SCAN, and a calculation can end in one that is up to 0.1 eV per atom above the lowest, with another gap and another ranking of the magnetic orders.", "The ground state's moments on neptunium are the spins alone, without the orbital moments that spin–orbit coupling brings. The real moments on neptunium, and their order, may be quite different, or they may vanish.", "r²SCAN puts the filled 5f levels of neptunium too high and the empty ones too low, so the real gap may be much wider than r²SCAN's, as it was by 1.5 to 2 eV in our tests of three dioxides.", "With spin–orbit coupling a gap in r²SCAN is usually too narrow, so it needn't be nearer the real one than the gap without.", "r²SCAN can choose the wrong magnetic order, or give one to a crystal that really has none."], "caution": "Some of these results are doubtful; see the notes after them.", "structure": {"cell": {"a": 7.527, "b": 5.018, "c": 7.984, "beta": 90.27}, "sites": [["Ca", "2a", 0, 0, 0], ["Np", "2b", 0, 0.9998, 0.5], ["P", "4c", 0.1134, 0.4371, 0.7501], ["O", "4c", 0.0513, 0.2517, 0.2641], ["O", "4c", 0.0622, 0.7329, 0.733], ["O", "4c", 0.2067, 0.3744, 0.9124], ["O", "4c", 0.2179, 0.3508, 0.5887]], "relaxed_in": "r²SCAN", "starting_structure": "a calculated one from the Open Quantum Materials Database"}, "values": {"electron_mass_mₑ": 27, "electron_masses_by_direction_mₑ": {"along a": 13, "along b": 29, "along c": "over 50"}, "electron_density_of_states_mass_mₑ": 16, "effective_density_of_conduction_states_at_300_K_per_cm3": 1.7e+21, "conduction_bottom_at": "Γ", "distance_to_the_next_conduction_band_of_its_spin_eV": 0.15, "distance_to_the_conduction_bottom_of_the_other_spin_eV": 0.89, "hole_mass_mₑ": 15, "hole_masses_by_direction_mₑ": {"along b": 5.7, "at 7° from the normal to the ab plane": "over 50", "at 7° from a": "over 50"}, "hole_density_of_states_mass_mₑ": 12, "effective_density_of_valence_states_at_300_K_per_cm3": 1.1e+21, "valence_top_at": "zone-boundary point k = (0.5, 0.5, 0)", "distance_to_the_next_valence_band_of_its_spin_eV": 0.08, "distance_to_the_valence_top_of_the_other_spin_eV": 0.89}, "ground_state": {"method": "r²SCAN", "program": "dft", "energy_above_hull_meV_per_atom": 36, "magnetic_order": "ferromagnetic", "kind_of_order_is_decided_in_this_method": false}, "notes_on_the_results": {"notes": ["Electrons, whose edge lies at Γ: 13.2 mₑ along a, 29.1 along b and 3000 along c, with a harmonic mean of 27.2. Their density-of-states mass, that of one band with both spins which would hold as many carriers as all their valleys do, is 16.4 mₑ. At the edge's own wavevector, the next band of its spin lies 0.16 eV higher. Among the states within 0.1 eV of the edge, that vertical distance falls to about 0.15 eV. The other spin's edge lies about 0.89 eV higher.", "Holes, whose edge lies at the zone-boundary point k = (0.5, 0.5, 0): 5.73 mₑ along b, 58 at 7° from the normal to the ab plane and 120 at 7° from a, with a harmonic mean of 15.0. Their density-of-states mass, that of one band with both spins which would hold as many carriers as all their valleys do, is 12.3 mₑ. At the edge's own wavevector, the next band of its spin lies 0.23 eV lower. Among the states within 0.1 eV of the edge, that vertical distance falls to about 0.08 eV. The other spin's edge lies about 0.89 eV lower.", "HSE06 puts the conduction bottom at zone-boundary point k = (0.5, 0.5, 0), so the electrons' masses may differ from these.", "The gap of these bands, 1.40 eV, is well under HSE06's, 3.52, so their edges may be other states than the real ones, or have other shapes.", "The remaining notes are on the crystal's structure and ground state.", "The crystal lies 36 meV per atom above another structure of this formula, one from the Materials Project in space group P-1.", "The magnetic order is undecided, since an order that lay near or below parallel spins in rougher runs has no final run on this structure.", "A distortion to a lower symmetry strains the crystal by up to 0.5% and shifts atoms by up to 0.05 Å, which is averaged out in the structure that is given."], "on_the_method": {"known_error": "We have no test on magnets or on bands as narrow as its electrons' and holes', whose masses depend strongly on the functional, and whose real carriers often hop as small polarons."}}, "run_times": {"this_property": ["r²SCAN single point with band energies, 5 runs (12 atoms, 256 k-points, spin-polarised): from 3.8 min (bands at 2 k-points) to 6.3 min (bands at 309 k-points) on 16 vCPUs (Intel Xeon), summing to 28 min.", "BoltzTraP2, band interpolation and Boltzmann transport (12 atoms, 6 bands, 450 irreducible k-points): 7 s on 4 vCPUs (AMD EPYC).", "Together these used 7.4 vCPU-hours."]}}